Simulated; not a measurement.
{"material": "In₀.₂₅Ga₀.₇₅As₀.₉₃₇₅P₀.₀₆₂₅/ZnS₀.₄₃₇₅Se₀.₁₈₇₅Te₀.₃₇₅ on GaAs(110)", "family": "junctions between semiconductors of different families", "design": {"substrate": "GaAs", "face": "110", "first": "In0.25Ga0.75As0.9375P0.0625", "second": "ZnS0.4375Se0.1875Te0.375"}, "junction": "In₀.₂₅Ga₀.₇₅As₀.₉₃₇₅P₀.₀₆₂₅/ZnS₀.₄₃₇₅Se₀.₁₈₇₅Te₀.₃₇₅ on GaAs(110)", "substrate": "GaAs", "face": "110", "method": "VASP. Each layer is strained to the substrate's lattice and relaxed in r²SCAN+rVV10. Its band edges are HSE06's, plus the shift that spin–orbit coupling gives the valence edge in r²SCAN. A superlattice of the two, relaxed in r²SCAN, lines them up. An alloy's conduction edge is the centre of its lowest unfolded valley. Its valence edge comes from the centre of its cell's three top levels, split again by the standard three-band formula, with its parents' calculated splitting under this strain and the cell's own strength of spin–orbit coupling.", "check_against_measurements": {"summary": "Against 14 measured junctions between families, the barrier for holes missed by 0.38 eV on average and by up to 0.75. Ten have germanium or its tin alloy as one side, six of them from one laboratory, and all ten steps came out too large in size. Only two join a III–V to a II–VI, and both came out about 0.2 eV too small. The other two, with silicon and copper chloride, came out 0.6 eV too small, and silicon-rich layers were left out of these rules after that was seen. Ten were measured on (001), where the offset depends on the interface's make-up, and all were calculated on (110). Barriers for electrons missed by 0.34 on average, their changes were no better than predicting none, and the gaps weren't scored.", "properties": {"barrier for holes": {"bar": "missed, with values 0.38 eV off on average against a bar of 0.34, though its error in a change is 0.17 where predicting no change has 0.49", "least_change_taken_as_resolved": "0.65 eV"}}, "failed": {"barrier for electrons": "an error in a change of 0.34 eV, against a bar of 0.17 and 0.33 for predicting no change"}}, "limits": "The atoms are at rest and the interfaces abrupt. Each layer is taken as coherent and uniform, whether or not it could be grown so. This method's gaps are mostly too small, by up to about 0.3 eV in cubic III–V compounds, 0.5 in cubic II–VI ones and 0.9 in ZnO, so it can close a narrow gap that is really open. Real interfaces between families mix and dope each other, which is left out. Against the centre of the top levels in cells of 256 atoms, in r²SCAN without spin–orbit coupling, an alloy's valence edge was mostly within 0.04 eV, but up to 0.12 too low in alloys of very unlike anions, whose highest, partly localised level lay up to 0.18 above it. The small cell also mixes the valleys, so the conduction edge can lie 0.3 eV above the cell's lowest level, and is then uncertain by about 0.1.", "definition": "A barrier is the step in energy that a carrier meets in passing from the first layer into the second, as the mean of the superlattice's two interfaces. For electrons it is the second layer's conduction edge less the first's, and for holes the first layer's valence edge less the second's.", "barriers_eV": {"HSE06": {"electrons": 0.461, "holes": 0.68}, "HSE06 with spin–orbit coupling": {"electrons": 0.461, "holes": 0.603}}, "alignment_as_calculated": "of type I, with both carriers in the first layer, though its smaller barrier is near enough to zero for the method's error to change the type", "first_layer": {"material": "In0.25Ga0.75As0.9375P0.0625", "cell": "one special quasirandom structure of 32 atoms", "unstrained_a_by_Vegards_law_A": 5.747, "mean_strain_in_plane_percent": -1.67, "strain_along_growth_axis_percent": 1.1, "mean_tensile_stress_in_plane_GPa": -2.5, "mean_bond_lengths_A": {"Ga–As": 2.442, "Ga–P": 2.37, "In–As": 2.581, "In–P": 2.534}, "band_gap_eV": {"HSE06": 1.13, "HSE06 with spin–orbit coupling": 1.044}, "HSE06_valleys_above_conduction_edge_eV": {"Γ": [0.0], "L": [0.63, 0.64, 0.39, 0.38], "X": [0.83, 0.83, 0.6], "Δ": [0.85, 0.85, 0.61]}, "splitting_of_top_two_valence_bands_from_its_parents_under_this_strain_eV": 0.107, "small_cells_own_highest_level_above_the_valence_edge_eV": 0.013, "structure_before_relaxing": {"cell_A": [[7.992, 0.0, 0.0], [0.0, 11.302, 0.0], [0.0, 0.0, 8.21]], "symbols": ["In", "As", "Ga", "As", "Ga", "P", "Ga", "As", "In", "As", "In", "As", "Ga", "As", "Ga", "As", "In", "As", "Ga", "As", "Ga", "As", "Ga", "As", "Ga", "As", "Ga", "As", "Ga", "As", "Ga", "As"], "positions_A": [[0.0, 0.0, 1.026], [0.0, 1.413, 3.079], [1.998, 2.826, 3.079], [1.998, 4.238, 1.026], [0.0, 0.0, 5.131], [0.0, 1.413, 7.184], [1.998, 2.826, 7.184], [1.998, 4.238, 5.131], [0.0, 5.651, 1.026], [0.0, 7.064, 3.079], [1.998, 8.476, 3.079], [1.998, 9.889, 1.026], [0.0, 5.651, 5.131], [0.0, 7.064, 7.184], [1.998, 8.476, 7.184], [1.998, 9.889, 5.131], [3.996, 0.0, 1.026], [3.996, 1.413, 3.079], [5.994, 2.826, 3.079], [5.994, 4.238, 1.026], [3.996, 0.0, 5.131], [3.996, 1.413, 7.184], [5.994, 2.826, 7.184], [5.994, 4.238, 5.131], [3.996, 5.651, 1.026], [3.996, 7.064, 3.079], [5.994, 8.476, 3.079], [5.994, 9.889, 1.026], [3.996, 5.651, 5.131], [3.996, 7.064, 7.184], [5.994, 8.476, 7.184], [5.994, 9.889, 5.131]]}, "structure_after_relaxing": {"cell_A": [[7.992, 0.0, 0.0], [0.0, 11.302, 0.0], [0.0, 0.0, 8.217]], "symbols": ["In", "As", "Ga", "As", "Ga", "P", "Ga", "As", "In", "As", "In", "As", "Ga", "As", "Ga", "As", "In", "As", "Ga", "As", "Ga", "As", "Ga", "As", "Ga", "As", "Ga", "As", "Ga", "As", "Ga", "As"], "positions_A": [[-0.026, 0.08, 0.966], [-0.001, 1.475, 3.175], [2.007, 2.859, 3.131], [2.075, 4.129, 1.02], [-0.021, 0.081, 5.199], [-0.013, 1.512, 7.092], [1.968, 2.831, 7.139], [1.99, 4.263, 5.142], [-0.011, 5.651, 1.007], [-0.085, 7.03, 3.189], [2.017, 8.49, 3.135], [1.986, 9.799, 0.919], [-0.014, 5.641, 5.151], [0.002, 7.11, 7.076], [2.018, 8.463, 7.131], [1.999, 10.002, 5.24], [4.02, 0.041, 1.013], [3.995, 1.459, 3.19], [5.984, 2.857, 3.134], [5.92, 4.106, 1.012], [4.012, 0.04, 5.159], [4.01, 1.491, 7.087], [6.026, 2.832, 7.142], [6.0, 4.242, 5.157], [4.012, 5.607, 0.999], [4.082, 6.94, 3.085], [5.979, 8.462, 3.138], [6.005, 9.709, 1.031], [4.009, 5.629, 5.151], [3.996, 7.021, 7.171], [5.975, 8.461, 7.144], [5.985, 9.915, 5.148]]}}, "second_layer": {"material": "ZnS0.4375Se0.1875Te0.375", "cell": "one special quasirandom structure of 32 atoms", "unstrained_a_by_Vegards_law_A": 5.691, "mean_strain_in_plane_percent": -0.7, "strain_along_growth_axis_percent": 0.6, "mean_tensile_stress_in_plane_GPa": -0.8, "mean_bond_lengths_A": {"Zn–S": 2.357, "Zn–Se": 2.46, "Zn–Te": 2.589}, "band_gap_eV": {"HSE06": 2.271, "HSE06 with spin–orbit coupling": 2.109}, "HSE06_valleys_above_conduction_edge_eV": {"Γ": [0.0], "L": [0.97, 0.96, 0.85, 0.87], "X": [1.02, 1.02, 0.92], "Δ": [1.11, 1.11, 0.99]}, "splitting_of_top_two_valence_bands_from_its_parents_under_this_strain_eV": 0.047, "small_cells_own_highest_level_above_the_valence_edge_eV": 0.11, "structure_before_relaxing": {"cell_A": [[7.992, 0.0, 0.0], [0.0, 11.302, 0.0], [0.0, 0.0, 8.082]], "symbols": ["Zn", "S", "Zn", "S", "Zn", "Se", "Zn", "Te", "Zn", "S", "Zn", "Te", "Zn", "Se", "Zn", "Te", "Zn", "Te", "Zn", "S", "Zn", "Te", "Zn", "S", "Zn", "S", "Zn", "S", "Zn", "Se", "Zn", "Te"], "positions_A": [[0.0, 0.0, 1.01], [0.0, 1.413, 3.031], [1.998, 2.826, 3.031], [1.998, 4.238, 1.01], [0.0, 0.0, 5.052], [0.0, 1.413, 7.072], [1.998, 2.826, 7.072], [1.998, 4.238, 5.052], [0.0, 5.651, 1.01], [0.0, 7.064, 3.031], [1.998, 8.476, 3.031], [1.998, 9.889, 1.01], [0.0, 5.651, 5.052], [0.0, 7.064, 7.072], [1.998, 8.476, 7.072], [1.998, 9.889, 5.052], [3.996, 0.0, 1.01], [3.996, 1.413, 3.031], [5.994, 2.826, 3.031], [5.994, 4.238, 1.01], [3.996, 0.0, 5.052], [3.996, 1.413, 7.072], [5.994, 2.826, 7.072], [5.994, 4.238, 5.052], [3.996, 5.651, 1.01], [3.996, 7.064, 3.031], [5.994, 8.476, 3.031], [5.994, 9.889, 1.01], [3.996, 5.651, 5.052], [3.996, 7.064, 7.072], [5.994, 8.476, 7.072], [5.994, 9.889, 5.052]]}, "structure_after_relaxing": {"cell_A": [[7.992, 0.0, 0.0], [0.0, 11.302, 0.0], [0.0, 0.0, 8.097]], "symbols": ["Zn", "S", "Zn", "S", "Zn", "Se", "Zn", "Te", "Zn", "S", "Zn", "Te", "Zn", "Se", "Zn", "Te", "Zn", "Te", "Zn", "S", "Zn", "Te", "Zn", "S", "Zn", "S", "Zn", "S", "Zn", "Se", "Zn", "Te"], "positions_A": [[-0.145, 0.071, 1.078], [-0.063, 1.504, 2.978], [1.837, 2.859, 2.864], [1.957, 4.328, 1.052], [-0.025, 0.245, 4.987], [-0.057, 1.501, 7.134], [1.9, 2.945, 7.274], [1.976, 4.297, 5.039], [-0.02, 5.602, 1.078], [-0.052, 6.973, 2.98], [1.998, 8.15, 3.023], [1.969, 9.817, 1.04], [-0.148, 5.766, 4.986], [-0.063, 6.953, 7.132], [1.98, 8.258, 7.091], [1.924, 9.801, 5.028], [4.194, -0.171, 1.02], [4.033, 1.499, 2.976], [6.129, 3.018, 3.034], [6.029, 4.3, 1.043], [3.969, 0.023, 5.059], [4.04, 1.503, 7.148], [6.08, 3.106, 7.084], [6.041, 4.309, 5.027], [4.016, 5.55, 1.079], [4.056, 6.962, 2.98], [6.007, 8.326, 2.881], [6.073, 9.803, 1.053], [4.168, 5.707, 4.983], [4.056, 6.957, 7.131], [6.014, 8.45, 7.255], [6.028, 9.814, 5.036]]}}, "superlattice_before_relaxing": {"cell_A": [[7.992, 0.0, 0.0], [0.0, 11.302, 0.0], [0.0, 0.0, 32.628]], "symbols": ["In", "As", "Ga", "As", "Ga", "P", "Ga", "As", "In", "As", "In", "As", "Ga", "As", "Ga", "As", "In", "As", "Ga", "As", "Ga", "As", "Ga", "As", "Ga", "As", "Ga", "As", "Ga", "As", "Ga", "As", "In", "As", "Ga", "As", "Ga", "P", "Ga", "As", "In", "As", "In", "As", "Ga", "As", "Ga", "As", "In", "As", "Ga", "As", "Ga", "As", "Ga", "As", "Ga", "As", "Ga", "As", "Ga", "As", "Ga", "As", "Zn", "S", "Zn", "S", "Zn", "Se", "Zn", "Te", "Zn", "S", "Zn", "Te", "Zn", "Se", "Zn", "Te", "Zn", "Te", "Zn", "S", "Zn", "Te", "Zn", "S", "Zn", "S", "Zn", "S", "Zn", "Se", "Zn", "Te", "Zn", "S", "Zn", "S", "Zn", "Se", "Zn", "Te", "Zn", "S", "Zn", "Te", "Zn", "Se", "Zn", "Te", "Zn", "Te", "Zn", "S", "Zn", "Te", "Zn", "S", "Zn", "S", "Zn", "S", "Zn", "Se", "Zn", "Te"], "positions_A": [[7.966, 0.08, 0.966], [7.991, 1.475, 3.175], [2.007, 2.859, 3.131], [2.075, 4.129, 1.02], [7.971, 0.081, 5.199], [7.979, 1.512, 7.092], [1.968, 2.831, 7.139], [1.99, 4.263, 5.142], [7.98, 5.651, 1.007], [7.907, 7.03, 3.189], [2.017, 8.49, 3.135], [1.986, 9.799, 0.919], [7.978, 5.641, 5.151], [0.002, 7.11, 7.076], [2.018, 8.463, 7.131], [1.999, 10.002, 5.24], [4.02, 0.041, 1.013], [3.995, 1.459, 3.19], [5.984, 2.857, 3.134], [5.92, 4.106, 1.012], [4.012, 0.04, 5.159], [4.01, 1.491, 7.087], [6.026, 2.832, 7.142], [6.0, 4.242, 5.157], [4.012, 5.607, 0.999], [4.082, 6.94, 3.085], [5.979, 8.462, 3.138], [6.005, 9.709, 1.031], [4.009, 5.629, 5.151], [3.996, 7.021, 7.171], [5.975, 8.461, 7.144], [5.985, 9.915, 5.148], [7.966, 0.08, 9.183], [7.991, 1.475, 11.392], [2.007, 2.859, 11.348], [2.075, 4.129, 9.237], [7.971, 0.081, 13.416], [7.979, 1.512, 15.309], [1.968, 2.831, 15.356], [1.99, 4.263, 13.359], [7.98, 5.651, 9.224], [7.907, 7.03, 11.406], [2.017, 8.49, 11.352], [1.986, 9.799, 9.136], [7.978, 5.641, 13.368], [0.002, 7.11, 15.293], [2.018, 8.463, 15.348], [1.999, 10.002, 13.457], [4.02, 0.041, 9.23], [3.995, 1.459, 11.407], [5.984, 2.857, 11.351], [5.92, 4.106, 9.229], [4.012, 0.04, 13.376], [4.01, 1.491, 15.304], [6.026, 2.832, 15.359], [6.0, 4.242, 13.374], [4.012, 5.607, 9.216], [4.082, 6.94, 11.302], [5.979, 8.462, 11.355], [6.005, 9.709, 9.247], [4.009, 5.629, 13.368], [3.996, 7.021, 15.388], [5.975, 8.461, 15.361], [5.985, 9.915, 13.365], [7.847, 0.071, 17.512], [7.929, 1.504, 19.412], [1.837, 2.859, 19.298], [1.957, 4.328, 17.486], [7.967, 0.245, 21.421], [7.934, 1.501, 23.568], [1.9, 2.945, 23.708], [1.976, 4.297, 21.473], [7.971, 5.602, 17.512], [7.94, 6.973, 19.414], [1.998, 8.15, 19.457], [1.969, 9.817, 17.474], [7.844, 5.766, 21.42], [7.929, 6.953, 23.566], [1.98, 8.258, 23.525], [1.924, 9.801, 21.462], [4.194, 11.131, 17.454], [4.033, 1.499, 19.41], [6.129, 3.018, 19.468], [6.029, 4.3, 17.477], [3.969, 0.023, 21.493], [4.04, 1.503, 23.582], [6.08, 3.106, 23.518], [6.041, 4.309, 21.461], [4.016, 5.55, 17.513], [4.056, 6.962, 19.413], [6.007, 8.326, 19.315], [6.073, 9.803, 17.487], [4.168, 5.707, 21.417], [4.056, 6.957, 23.565], [6.014, 8.45, 23.689], [6.028, 9.814, 21.47], [7.847, 0.071, 25.609], [7.929, 1.504, 27.509], [1.837, 2.859, 27.395], [1.957, 4.328, 25.583], [7.967, 0.245, 29.518], [7.934, 1.501, 31.665], [1.9, 2.945, 31.805], [1.976, 4.297, 29.57], [7.971, 5.602, 25.608], [7.94, 6.973, 27.511], [1.998, 8.15, 27.554], [1.969, 9.817, 25.571], [7.844, 5.766, 29.517], [7.929, 6.953, 31.663], [1.98, 8.258, 31.621], [1.924, 9.801, 29.559], [4.194, 11.131, 25.551], [4.033, 1.499, 27.507], [6.129, 3.018, 27.565], [6.029, 4.3, 25.574], [3.969, 0.023, 29.59], [4.04, 1.503, 31.678], [6.08, 3.106, 31.615], [6.041, 4.309, 29.558], [4.016, 5.55, 25.61], [4.056, 6.962, 27.51], [6.007, 8.326, 27.412], [6.073, 9.803, 25.584], [4.168, 5.707, 29.514], [4.056, 6.957, 31.662], [6.014, 8.45, 31.786], [6.028, 9.814, 29.567]]}, "superlattice_after_relaxing": {"cell_A": [[7.992, 0.0, 0.0], [0.0, 11.302, 0.0], [0.0, 0.0, 32.628]], "symbols": ["In", "As", "Ga", "As", "Ga", "P", "Ga", "As", "In", "As", "In", "As", "Ga", "As", "Ga", "As", "In", "As", "Ga", "As", "Ga", "As", "Ga", "As", "Ga", "As", "Ga", "As", "Ga", "As", "Ga", "As", "In", "As", "Ga", "As", "Ga", "P", "Ga", "As", "In", "As", "In", "As", "Ga", "As", "Ga", "As", "In", "As", "Ga", "As", "Ga", "As", "Ga", "As", "Ga", "As", "Ga", "As", "Ga", "As", "Ga", "As", "Zn", "S", "Zn", "S", "Zn", "Se", "Zn", "Te", "Zn", "S", "Zn", "Te", "Zn", "Se", "Zn", "Te", "Zn", "Te", "Zn", "S", "Zn", "Te", "Zn", "S", "Zn", "S", "Zn", "S", "Zn", "Se", "Zn", "Te", "Zn", "S", "Zn", "S", "Zn", "Se", "Zn", "Te", "Zn", "S", "Zn", "Te", "Zn", "Se", "Zn", "Te", "Zn", "Te", "Zn", "S", "Zn", "Te", "Zn", "S", "Zn", "S", "Zn", "S", "Zn", "Se", "Zn", "Te"], "positions_A": [[7.957, 0.043, 1.085], [7.993, 1.527, 3.24], [2.002, 2.927, 3.231], [2.073, 4.186, 1.143], [7.966, 0.143, 5.284], [7.971, 1.572, 7.181], [1.958, 2.89, 7.245], [1.987, 4.313, 5.249], [7.963, 5.65, 1.191], [7.911, 7.117, 3.303], [2.013, 8.589, 3.193], [1.985, 9.793, 0.926], [7.975, 5.69, 5.239], [-0.007, 7.162, 7.163], [2.01, 8.513, 7.196], [1.997, 10.067, 5.32], [4.023, -0.014, 1.222], [3.99, 1.524, 3.298], [5.987, 2.91, 3.177], [5.928, 4.116, 1.034], [4.007, 0.111, 5.27], [4.005, 1.558, 7.192], [6.022, 2.899, 7.218], [5.996, 4.291, 5.215], [4.037, 5.586, 1.166], [4.074, 7.022, 3.175], [5.978, 8.533, 3.27], [6.005, 9.688, 1.139], [4.004, 5.683, 5.225], [3.993, 7.076, 7.246], [5.971, 8.517, 7.242], [5.979, 9.985, 5.265], [7.959, 0.138, 9.277], [7.988, 1.536, 11.488], [2.003, 2.922, 11.436], [2.066, 4.196, 9.332], [7.959, 0.162, 13.531], [7.957, 1.499, 15.506], [1.948, 2.82, 15.426], [1.989, 4.304, 13.461], [7.974, 5.722, 9.323], [7.907, 7.084, 11.517], [2.013, 8.555, 11.41], [1.977, 9.855, 9.195], [7.963, 5.684, 13.478], [-0.016, 7.078, 15.449], [1.987, 8.431, 15.283], [1.991, 10.083, 13.504], [4.015, 0.087, 9.318], [3.987, 1.517, 11.482], [5.977, 2.908, 11.427], [5.918, 4.172, 9.31], [4.008, 0.145, 13.478], [4.018, 1.493, 15.483], [6.031, 2.859, 15.443], [5.992, 4.278, 13.461], [4.007, 5.666, 9.291], [4.073, 6.992, 11.376], [5.975, 8.511, 11.442], [6.002, 9.761, 9.342], [4.014, 5.689, 13.446], [4.007, 7.077, 15.447], [6.001, 8.496, 15.363], [5.98, 9.997, 13.429], [7.846, 0.117, 17.402], [7.931, 1.47, 19.366], [1.844, 2.809, 19.203], [1.963, 4.238, 17.344], [7.974, 0.191, 21.342], [7.94, 1.445, 23.482], [1.907, 2.887, 23.607], [1.982, 4.254, 21.374], [7.986, 5.609, 17.368], [7.944, 6.916, 19.332], [2.013, 8.079, 19.382], [1.975, 9.84, 17.47], [7.852, 5.725, 21.339], [7.938, 6.906, 23.486], [1.991, 8.211, 23.457], [1.93, 9.743, 21.384], [4.188, 11.199, 17.271], [4.046, 1.46, 19.323], [6.133, 2.984, 19.412], [6.029, 4.248, 17.404], [3.975, -0.036, 21.391], [4.045, 1.44, 23.487], [6.082, 3.043, 23.43], [6.048, 4.27, 21.393], [4.008, 5.57, 17.377], [4.069, 6.903, 19.343], [6.012, 8.286, 19.193], [6.056, 9.8, 17.358], [4.176, 5.66, 21.345], [4.062, 6.907, 23.491], [6.019, 8.401, 23.592], [6.036, 9.758, 21.362], [7.849, 0.013, 25.515], [7.93, 1.446, 27.404], [1.843, 2.797, 27.305], [1.963, 4.263, 25.489], [7.976, 0.146, 29.372], [7.957, 1.488, 31.454], [1.914, 2.923, 31.729], [1.966, 4.248, 29.474], [7.976, 5.539, 25.517], [7.947, 6.919, 27.408], [2.01, 8.087, 27.477], [1.974, 9.766, 25.505], [7.853, 5.727, 29.416], [7.96, 6.978, 31.536], [2.021, 8.307, 31.691], [1.924, 9.703, 29.507], [4.197, 11.082, 25.468], [4.039, 1.435, 27.438], [6.128, 2.965, 27.468], [6.031, 4.241, 25.48], [3.971, -0.105, 29.48], [4.031, 1.464, 31.504], [6.076, 3.055, 31.474], [6.042, 4.281, 29.443], [4.018, 5.495, 25.529], [4.063, 6.904, 27.429], [6.014, 8.271, 27.327], [6.073, 9.748, 25.493], [4.147, 5.641, 29.43], [4.027, 6.88, 31.627], [5.971, 8.377, 31.763], [6.036, 9.717, 29.501]]}, "run_times": ["r²SCAN+rVV10 relaxation of a strained layer in VASP, 2 runs (32 atoms): 1,963 to 2,797 s each on 16 vCPUs (AMD EPYC).", "r²SCAN and HSE06 levels of a strained layer in VASP, 2 runs (32 atoms): 2,109 to 2,373 s each on 16 vCPUs (AMD EPYC).", "r²SCAN levels of a strained layer, without and with spin–orbit coupling, in VASP, 2 runs (32 atoms): 554 to 863 s each on 16 vCPUs (AMD EPYC).", "r²SCAN relaxation of the superlattice in VASP (128 atoms): 4,369 s on 60 vCPUs (AMD EPYC)."]}